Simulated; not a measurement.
{"formula": "Nb2Ga3", "space_group": "P4/m", "property": "relaxed structure and formation energy", "method": {"name": "r²SCAN", "program": "dft", "known_error": "On alloys and other crystals with few anions or none in our tests, it missed measured formation enthalpies by 0.05 eV per atom and volumes by 1.5% on average. Its competing phases and elements may have used any of our builds. Put on one zero, their energies agreed within 0.13 meV per atom in nine of ten, but about one magnetic run in fifty ended in another state."}, "notes": ["A learned potential took the relaxation's first steps, and DFT finished it. No distortion of lower symmetry was looked for, except any that an order of spins or orbitals brings, so the crystal may be unstable against one.", "The hull is built from a list of measured and predicted phases of these elements, in the same method. Most of those were relaxed by a learned potential and then loosely by DFT, which in a few left the potential's cell as it was.", "In our tests the cohesive energies of 22 transition metals missed by 0.4 eV per atom on average, and a compound carries its elements' errors in proportion.", "The states at the Fermi level are averaged over about 0.1 eV.", "A label such as Ga1 counts that element's sites, in the structure's order.", "The formation energy is relative to bcc Nb and α-Ga."], "structure": {"cell": {"a": 6.386, "c": 3.98}, "sites": [["Nb", "4j", 0.1973, 0.3624, 0], ["Ga", "1a", 0, 0, 0], ["Ga", "1d", 0.5, 0.5, 0.5], ["Ga", "4k", 0.1024, 0.6763, 0.5]], "relaxed_in": "r²SCAN", "before_relaxation": {"source": "a calculated one from the Alexandria database", "space_group": "P4/m", "cell": {"a": 6.438, "c": 4.005}, "sites": [["Nb", "4j", 0.1973, 0.3631, 0], ["Ga", "1a", 0, 0, 0], ["Ga", "1d", 0.5, 0.5, 0.5], ["Ga", "4k", 0.1021, 0.6773, 0.5]]}}, "values": {"formation_energy_eV_per_atom": -0.331, "energy_above_hull_meV_per_atom": 65, "cohesive_energy_eV_per_atom": 4.61, "band_gap_eV": 0.0, "states_at_fermi_level_per_eV_per_atom": 0.47, "unenhanced_sommerfeld_coefficient_mJ_per_K2_per_mol_of_atoms": 1.12, "density_g_per_cm3": 8.08, "volume_Å3_per_atom": 16.23, "magnetic_order": "none", "dimensions_of_bonding": 3, "is_polar": false, "nearest_neighbours_Å": {"Ga–Ga": 2.6, "Nb–Ga": 2.64}, "neighbours": {"Nb": "9 Ga at 2.64 to 2.91 Å and 3 Nb (2 at 3.00 and 1 at 3.07 Å) [cuboctahedron]", "Ga1": "4 Nb at 2.64 Å and 8 Ga at 2.94 Å [cuboctahedron]", "Ga2": "4 Ga at 2.78 Å and 8 Nb at 2.91 Å [cuboctahedron]", "Ga3": "6 Ga at 2.60 to 3.07 Å and 6 Nb (2 at 2.71, 2 at 2.77 and 2 at 2.89 Å) [cuboctahedron]"}, "lowest_mixture_of_other_formulas": [{"formula": "NbGa2", "space_group": "Pnma", "share_of_atoms": 0.75, "formation_energy_eV_per_atom": -0.378, "structure_is_by_analogy": true}, {"formula": "Nb3Ga2", "space_group": "P4/mbm", "share_of_atoms": 0.25, "formation_energy_eV_per_atom": -0.449, "structure_is_from": "the Materials Project"}], "energy_above_that_mixture_meV_per_atom": 65}, "notes_on_the_results": {"notes": ["Another structure of this formula, one from Alexandria in space group Fdd2, lies 25 meV per atom below the crystal. That structure has a formation energy of −0.355 eV per atom and 16.0 Å³ per atom, and is listed with 10 atoms in its primitive cell. On its own mesh of k-points, that structure's gap is zero in r²SCAN.", "No lower state came from starting with parallel or opposed spins."]}, "run_times": {"relaxation_and_ground_state": ["The learned potential PET-MAD, first guess at the structure, which DFT may not use (10 atoms): 13 s on 4 vCPUs (AMD EPYC).", "r²SCAN single point, 6 runs (10 atoms): from 9 s (54 k-points, spin-polarised) to 19 s (192 k-points, spin-polarised, light settings) on 4 vCPUs, summing to 83 s.", "r²SCAN single point, 5 runs (spin-polarised, light settings): from 5 s to 9 s (both of those: 10 atoms, 192 k-points) on 16 vCPUs (AMD EPYC), summing to 33 s.", "r²SCAN relaxation (10 atoms, 216 k-points, 7 steps): 8 s on 16 vCPUs (AMD EPYC).", "r²SCAN single point with band energies (10 atoms, 252 k-points, bands at 188 k-points): 5 s on 16 vCPUs (AMD EPYC).", "Together these used 19 vCPU-minutes."]}}